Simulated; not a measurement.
{"formula": "Li2BeTiO4", "space_group": "I-4", "property": "spin–orbit splittings at the band edges", "method": {"name": "r²SCAN with spin–orbit coupling", "program": "dft", "known_error": "In our tests on 11 semiconductors with no atom heavier than tellurium, r²SCAN's split-off energies were typically 5% under the measured ones (in Carrier and Wei, arXiv:cond-mat/0403409), while its gaps are usually too narrow, and its spin splittings have had only one test against measurement (Sakano et al., arXiv:1205.3005)."}, "notes": ["The bands, and so the gap, were made self-consistent with spin–orbit coupling, with no atom moved.", "Coordinates of k are in the reciprocal axes of the conventional cell.", "The remaining notes are on the crystal's structure and ground state.", "In a wide-gap oxide of Ti, V, Nb, Ta, Mo or W, the gap in r²SCAN is typically 0 to 15% below the measured edge of absorption, by our tests."], "values": {"r²SCAN_gap_without_the_coupling_eV": 5.41, "r²SCAN_gap_with_the_coupling_eV": 5.41, "valence_top_at": "near k = (0.08, 0.43, 0.01)", "conduction_bottom_at": "near k = (0.03, 0, 0.97)", "valence_spin_splitting_meV": 7, "conduction_spin_splitting_meV": 1, "conduction_spin_splitting_coefficient_α_eV_Å": "under 0.05"}, "structure": {"cell": {"a": 4.393, "c": 8.058}, "sites": [["Li", "2a", 0, 0, 0], ["Li", "2c", 0, 0.5, 0.25], ["Be", "2b", 0, 0, 0.5], ["Ti", "2d", 0, 0.5, 0.75], ["O", "8g", 0.204, 0.2322, 0.6185]], "relaxed_in": "r²SCAN", "starting_structure": "a calculated one from the Alexandria database"}, "ground_state": {"method": "r²SCAN", "program": "dft", "energy_above_hull_meV_per_atom": 80, "magnetic_order": "none"}, "notes_on_the_results": {"notes": ["Without the coupling, neither edge is a threefold level that lies clear of the other bands, so no split-off energy is given.", "Spins at the valence edge: the band's two branches lie 6.9 meV apart. The edge is a valley away from the k-points at which time reversal makes them meet, so it has no linear coefficient.", "Spins at the conduction edge: the band's two branches lie within 1 meV of each other. Near the zone-boundary point k = (0, 0, 1) they have no splitting that is linear in k, or one with a coefficient under 0.05 eV Å. The fit gives about 0.008, which is too small to be resolved here."]}, "run_times": {"this_property": ["r²SCAN+SOC single point with band energies (8 atoms, 128 k-points, with a search for the band edges over many further k-points): 11 s on 16 vCPUs (Intel Xeon)."]}}